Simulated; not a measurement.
{"formula": "Sm3WO6(BO3)", "space_group": "P6_3", "property": "electronic permittivity and Born charges", "method": {"name": "HSE06 perturbation theory, with the ions held, on the structure from r²SCAN", "program": "our DFT code", "known_error": "In our tests of HSE06 on 19 crystals without moments, the electronic permittivity was typically 2% from the measured one, and at worst 35% too low, but no tested crystal had 4f in the core."}, "notes": ["The indices and the reflectance, at normal incidence, hold well below the gap and above the vibrations, and the polarisability is by Clausius and Mossotti's relation. A single permittivity is a mean over directions, and the single index and the reflectance follow from the mean electronic permittivity. The principal indices are listed lowest first, and the birefringence is their spread.", "Tensors have x along a and y in the plane of a and b, and a Born tensor is that of the atom at its site's listed position, with a row for each direction of the field. An element's sites are numbered in the structure's order.", "The structure's stability wasn't tested in HSE06.", "The values leave out spin–orbit coupling.", "The remaining notes are on the crystal's structure and ground state.", "Sm is calculated as trivalent, with its 4f electrons held in the core, so their moment and levels are left out. Its PAW file is pslibrary's, regenerated with an added f projector that was set by agreement with VASP.", "Sm's empty 4f level may really lie below the conduction band, and narrow the gap.", "The gap in r²SCAN is usually too narrow, unless a real 4f level lies inside it.", "The ground state's values with spin–orbit coupling are our DFT code's without it, plus the changes that VASP finds in r²SCAN, since our DFT code can't add it with our PAW files that hold 4f electrons in the core."], "values": {"electronic_permittivity": 3.93, "refractive_index": 1.98, "principal_refractive_indices": [1.975, 1.975, 1.995], "birefringence": 0.02, "reflectance_below_the_gap": 0.108, "electronic_polarisability_Å3_per_formula_unit": 20.6, "electronic_permittivity_tensor": [[3.9, 0, 0], [0, 3.9, 0], [0, 0, 3.98]], "born_charges_e": [{"site": "Sm", "mean": 4.04, "tensor": [[3.96, 0.38, -0.05], [0.41, 4.1, -0.05], [-0.17, 0.36, 4.04]]}, {"site": "W", "mean": 6.33, "tensor": [[5.83, 0.12, 0], [-0.12, 5.83, 0], [0, 0, 7.34]]}, {"site": "B", "mean": 2.19, "tensor": [[2.83, -0.07, 0], [0.07, 2.83, 0], [0, 0, 0.91]]}, {"site": "O1", "mean": -2.1, "tensor": [[-2.09, 0.2, -0.17], [0.04, -2.61, 0.28], [-0.21, 0.24, -1.59]]}, {"site": "O2", "mean": -2.36, "tensor": [[-2.6, -0.19, -0.56], [-0.13, -1.92, -0.36], [-0.66, -0.37, -2.55]]}, {"site": "O3", "mean": -2.42, "tensor": [[-3.07, 0.3, 0.93], [0.41, -1.54, -0.96], [0.87, -0.75, -2.65]]}]}, "structure": {"cell": {"a": 8.602, "c": 5.457}, "sites": [["Sm", "6c", 0.0838, 0.3584, 0], ["W", "2b", "1/3", "2/3", 0.4583], ["B", "2a", 0, 0, 0.3409], ["O", "6c", 0.048, 0.1778, 0.3496], ["O", "6c", 0.1366, 0.6204, 0.229], ["O", "6c", 0.1992, 0.73, 0.6631]], "relaxed_in": "r²SCAN", "starting_structure": "a calculated one from the Materials Project"}, "ground_state": {"method": "r²SCAN", "program": "our DFT code", "energy_above_hull_meV_per_atom": 0, "magnetic_order_without_4f_moments": "none"}, "run_times": {"this_property": ["Our DFT code, HSE06 single point (28 atoms, 12 k-points): 71 s on 16 vCPUs (Intel Xeon).", "Our DFT code, HSE06 DFPT permittivity and Born charges with their ground state (28 atoms, 12 k-points): 7.2 min on 16 vCPUs (Intel Xeon).", "Together these used 2.2 vCPU-hours."]}}